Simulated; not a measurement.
{"formula": "CrAs3", "space_group": "Im-3", "property": "a calculation that gave no result", "of": {"calculation": "magnetocrystalline anisotropy", "settings": {"functional": "r2SCAN", "self-consistent": false}}, "method": {"name": "magnetocrystalline anisotropy, for the crystal as relaxed in r²SCAN", "program": "dft"}, "notes": ["The remaining notes are on the crystal's structure and ground state.", "r²SCAN puts the magnetic metals Cr, Fe and Co too low in energy beside many of their compounds, so one that has been made can seem unstable, most of all where that element is among its competing phases.", "r²SCAN can give a metal moments that are too large, or that the real one lacks, and can choose the wrong order."], "structure": {"cell": {"a": 8.664}, "sites": [["Cr", "8c", 0.25, 0.25, 0.25], ["As", "24g", 0, 0.1416, 0.3537]], "relaxed_in": "r²SCAN", "starting_structure": "a calculated one, made by putting other elements into a structure from the Materials Project or the Crystallography Open Database and relaxing it with the learned potential PET-OMat"}, "ground_state": {"method": "r²SCAN", "program": "dft", "energy_above_hull_meV_per_atom": 1, "magnetic_order": "ferromagnetic"}, "notes_on_the_results": {"notes": ["No orbital moments are given, since the spins' response to spin–orbit coupling comes out unstable. By its cubic symmetry the crystal has no anisotropy of second order. An unstable response may be the method's fault, or the calculated collinear order may be no minimum."]}, "run_times": {"this_calculation": ["r²SCAN single point with force-theorem magnetic anisotropy, stopped by an error, 3 runs (16 atoms, 5×5×5 k-mesh, spin-polarised): 36 to 60 s each on 16 vCPUs (Intel Xeon), summing to 2.3 min."]}}